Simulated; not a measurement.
{"formula": "La2Ni4GaSi", "space_group": "P-3m1", "property": "relaxed structure and formation energy", "method": {"name": "r²SCAN", "program": "dft", "known_error": "On alloys and other crystals with few anions or none in our tests, it missed measured formation enthalpies by 0.05 eV per atom and volumes by 1.5% on average. Its competing phases and elements may have used any of our builds. Put on one zero, their energies agreed within 0.13 meV per atom in nine of ten, but about one magnetic run in fifty ended in another state."}, "notes": ["A learned potential took the relaxation's first steps, and DFT finished it. No distortion of lower symmetry was looked for, except any that an order of spins or orbitals brings, so the crystal may be unstable against one.", "The hull is built from a list of measured and predicted phases of these elements, in the same method. Most of those were relaxed by a learned potential and then loosely by DFT, which in a few left the potential's cell as it was.", "In our tests the cohesive energies of 22 transition metals missed by 0.4 eV per atom on average, and a compound carries its elements' errors in proportion.", "The states at the Fermi level are averaged over about 0.1 eV.", "A label such as Ni1 counts that element's sites, in the structure's order.", "Our list of phases has no other structure of this formula, so none was compared."], "values": {"formation_energy_eV_per_atom": -0.563, "energy_above_hull_meV_per_atom": 23, "cohesive_energy_eV_per_atom": 4.81, "band_gap_eV": 0.0, "states_at_fermi_level_per_eV_per_atom": 0.72, "unenhanced_sommerfeld_coefficient_mJ_per_K2_per_mol_of_atoms": 1.7, "density_g_per_cm3": 7.09, "volume_Å3_per_atom": 17.86, "magnetic_order": "none", "dimensions_of_bonding": 3, "is_polar": false, "nearest_neighbours_Å": {"Ni–Si": 2.39, "Ni–Ga": 2.4, "La–Ni": 2.87}, "neighbours": {"La": "8 Ni at 2.87 to 3.14 Å, 3 Ga at 3.41 Å and 3 Si at 3.42 Å", "Ni1": "3 Si at 2.39 Å, 3 Ni at 2.49 Å and 4 La (1 at 2.87 and 3 at 3.14 Å)", "Ni2": "3 Ga at 2.40 Å, 3 Ni at 2.52 Å and 4 La (1 at 2.91 and 3 at 3.11 Å)", "Ga": "6 Ni at 2.40 Å and 6 La at 3.41 Å [icosahedron]", "Si": "6 Ni at 2.39 Å and 6 La at 3.42 Å [icosahedron]"}, "lowest_mixture_of_other_formulas": [{"formula": "LaNi2Si", "space_group": "R-3m", "share_of_atoms": 0.5, "formation_energy_eV_per_atom": -0.661}, {"formula": "LaNiGa", "space_group": "P2_1/c", "share_of_atoms": 0.25, "formation_energy_eV_per_atom": -0.615, "structure_is_from": "the Materials Project"}, {"formula": "LaNi4Ga", "space_group": "Cmmm", "share_of_atoms": 0.25, "formation_energy_eV_per_atom": -0.408, "structure_is_by_analogy": true}], "energy_above_that_mixture_meV_per_atom": 23}, "structure": {"cell": {"a": 4.088, "c": 9.875}, "sites": [["La", "2d", "1/3", "2/3", 0.2498], ["Ni", "2d", "1/3", "2/3", 0.5408], ["Ni", "2d", "1/3", "2/3", 0.9552], ["Ga", "1a", 0, 0, 0], ["Si", "1b", 0, 0, 0.5]], "relaxed_in": "r²SCAN", "before_relaxation": {"source": "a calculated one from the Open Quantum Materials Database", "space_group": "P-3m1", "cell": {"a": 4.131, "c": 9.782}, "sites": [["La", "2d", "1/3", "2/3", 0.2513], ["Ni", "2d", "1/3", "2/3", 0.5447], ["Ni", "2d", "1/3", "2/3", 0.9534], ["Ga", "1a", 0, 0, 0], ["Si", "1b", 0, 0, 0.5]]}}, "notes_on_the_results": {"notes": ["The formation energy is relative to double hcp La, ferromagnetic fcc Ni, α-Ga and diamond Si.", "No lower state came from starting with parallel or opposed spins."]}, "run_times": {"relaxation_and_ground_state": ["The learned potential PET-OMat, first guess at the structure, which DFT may not use (8 atoms): 9 s on 4 vCPUs (AMD EPYC).", "r²SCAN single point, 8 runs (8 atoms): from 7 s (243 k-points, light settings) to 20 s (243 k-points, spin-polarised, light settings) on 4 vCPUs (AMD EPYC), summing to 1.8 min.", "r²SCAN single point, 3 runs (16 atoms, 144 k-points, spin-polarised, light settings): 12 to 18 s each on 16 vCPUs (AMD EPYC), summing to 48 s.", "r²SCAN relaxation (8 atoms, 243 k-points, 5 steps): 20 s on 4 vCPUs (AMD EPYC).", "r²SCAN relaxation (8 atoms, 576 k-points, 5 steps): 10 s on 16 vCPUs (AMD EPYC).", "r²SCAN single point with band energies (8 atoms, 400 k-points, bands at 206 k-points): 9 s on 16 vCPUs (AMD EPYC).", "Together these used 27 vCPU-minutes."]}}